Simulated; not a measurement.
{"formula": "Ni15Al4Ge", "space_group": "P4/mmm", "property": "electric field gradients and quadrupole couplings", "method": {"name": "r²SCAN", "program": "our DFT code", "known_error": "In our tests on 74 crystals, none a known magnet or with a U, 83 quadrupole couplings lay typically 10% from the measured ones, but small ones can be far off, and in four salts with nearly degenerate d orbitals Fe's Mössbauer splittings were mostly 1.6 to 3 times too large."}, "notes": ["The gradients are for atoms at rest. Vzz is the tensor's principal value of largest size. A coupling is the size of eQVzz/h, for the isotope's tabulated quadrupole moment Q (Stone, IAEA, INDC(NDS)-0833, 2021). A site's number counts its element's sites in the structure's order.", "The gradients are those of the magnetic state, whose order, uneven filling of the orbitals or slight distortion can give a site a gradient or an asymmetry that the structure's symmetry forbids. Where it makes a site's atoms differ, the largest is given. An NQR line leaves out the hyperfine field of that order, which would split it."], "caution": "Some of these results are doubtful; see the notes after them.", "values": {"sites": {"Ni1": {"Vzz_1e21_V_per_m2": -4.12, "asymmetry": 0.0, "isotope": "61Ni", "quadrupole_coupling_size_MHz": 16.1, "highest_NQR_line_MHz": 8.07}, "Ni2": {"Vzz_1e21_V_per_m2": -1.56, "asymmetry": 0.03, "isotope": "61Ni", "quadrupole_coupling_size_MHz": 6.12, "highest_NQR_line_MHz": 3.06}, "Ni3": {"Vzz_1e21_V_per_m2": -1.64, "asymmetry": 0.0, "isotope": "61Ni", "quadrupole_coupling_size_MHz": 6.41, "highest_NQR_line_MHz": 3.2}, "Ni4": {"Vzz_1e21_V_per_m2": -1.61, "asymmetry": 0.0, "isotope": "61Ni", "quadrupole_coupling_size_MHz": 6.29, "highest_NQR_line_MHz": 3.14}, "Ni5": {"Vzz_1e21_V_per_m2": -3.13, "asymmetry": 0.08, "isotope": "61Ni", "quadrupole_coupling_size_MHz": 12.3, "highest_NQR_line_MHz": 6.14}, "Ni6": {"Vzz_1e21_V_per_m2": -1.47, "asymmetry": 0.08, "isotope": "61Ni", "quadrupole_coupling_size_MHz": 5.76, "highest_NQR_line_MHz": 2.89}, "Al1": {"Vzz_1e21_V_per_m2": -0.02}, "Al2": {"Vzz_1e21_V_per_m2": 0.0}, "Ge": {"Vzz_1e21_V_per_m2": 0.81, "asymmetry": 0.0, "isotope": "73Ge", "quadrupole_coupling_size_MHz": 3.84, "highest_NQR_line_MHz": 0.64}}}, "structure": {"cell": {"a": 3.526, "c": 17.654}, "sites": [["Ni", "1a", 0, 0, 0], ["Ni", "2e", 0, 0.5, 0.5], ["Ni", "2g", 0, 0, 0.1998], ["Ni", "2g", 0, 0, 0.4001], ["Ni", "4i", 0, 0.5, 0.1002], ["Ni", "4i", 0, 0.5, 0.3003], ["Al", "2h", 0.5, 0.5, 0.2008], ["Al", "2h", 0.5, 0.5, 0.4001], ["Ge", "1c", 0.5, 0.5, 0]], "relaxed_in": "r²SCAN", "starting_structure": "a calculated one from the Materials Project"}, "ground_state": {"method": "r²SCAN", "program": "our DFT code", "energy_above_hull_meV_per_atom": 1, "magnetic_order": "ferromagnetic", "kind_of_order_is_decided_in_this_method": false}, "notes_on_the_results": {"notes": ["At Al1, a coarser mesh of k-points changes the gradient by 27%.", "By Löwdin's projections, Al1's p orbital along the axis of Vzz holds 0.84 electrons, and the two across it 0.84 each on average. These counts move charge from anions to cations, so they compare only between sites with like neighbours, and to about 0.03 electron. In our tests an imbalance of under 0.2 electron followed the gradient poorly.", "At Al2, Vzz is under 0.005 in size, and is counted as zero.", "The gradient at Ni1, Ni2, Ni3, Ni4, Ni5 and Ni6 is less sure than the known error says. In our repeats of gradients over 0.3 × 10²¹ V/m² that passed our other checks, our DFT code's and VASP's sizes differed by over a quarter at 17 of 48 sites of Ni and 12 of 44 of Ir, against 4% of all others.", "At Ni1, Ni2, Ni3, Ni4, Ni5, Ni6 and Ge, a coarser mesh of k-points may change the gradient by up to a quarter, or by 0.04 × 10²¹ V/m² where it is small.", "At Al1 the asymmetry comes out as 0.00, with Vzz along c, and 27Al's coupling and highest NQR line as 0.079 and 0.024 MHz. Only Vzz is given as a value, and it shows only that the gradient is near zero, since in a metal so small a one may be mostly the k-mesh's noise.", "The remaining notes are on the crystal's structure and ground state.", "The magnetic order is undecided, since the lowest states are too close to rank with confidence. DFT often gives a metal weak moments that the real one lacks, so this one's may not be real."]}, "run_times": {"this_property": ["Our DFT code, r²SCAN single point with electric field gradients, 2 runs (20 atoms, spin-polarised): 34 s (392 k-points) and 2.1 min (900 k-points) on 16 vCPUs.", "Our DFT code, r²SCAN single point (20 atoms, 968 k-points, spin-polarised): 2.2 min on 16 vCPUs (AMD EPYC).", "Together these used 78 vCPU-minutes."]}}